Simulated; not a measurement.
{"formula": "C14H8N2O8", "space_group": "Aea2", "property": "orbital make-up of the electronic states", "method": {"name": "r²SCAN+rVV10, with Löwdin's projections of the states", "program": "our DFT code", "known_error": "In our tests on 61 crystals, our DFT code and VASP agreed within 0.05 eV on a centre and 1 point on a share nine times in ten, but another choice of orbitals often changes a share by 10 to 60% of itself, and typically moves a centre by 0.1 eV, or by 0.3 for an early metal's d and 0.7 for a metal's p."}, "notes": ["Our DFT code projects the states on free atoms' orbitals, made orthogonal by Löwdin's method, and our own script averages over energy, so counts and shares are approximate.", "A shell's centre is the mean energy of the middle 80% of its filled states, over all its element's atoms, and its marks are the means around their 10% and 90% points. Its count includes its share of the bonds, so a formally empty shell has one too.", "Energies are from the valence-band top, and states are counted down to −12 eV. A shell may have gaps between its marks, so its centre is a mean and needn't be a level. Weight in a distant band can pull a mark far out, and the centre too.", "The shares of the highest filled and the lowest empty state are means over any states that are degenerate with them. Those within 0.3 eV can differ, since a flatter band nearby can outweigh that state.", "The rest of the states lies in shells that aren't named, such as most elements' outer s, or in no orbital, as between the atoms.", "The remaining notes are on the crystal's structure and ground state.", "In a crystal of molecules, the gap in r²SCAN+rVV10 was typically 35 to 45% narrower than by G₀W₀ in our tests."], "caution": "Some of these results are doubtful; see the notes after them.", "structure": {"cell": {"a": 9.194, "b": 17.517, "c": 7.756}, "sites": [["C", "8b", 0.0625, 0.0268, 0], ["C", "8b", 0.1073, 0.22, 0.1594], ["C", "8b", 0.1447, 0.1442, 0.0844], ["C", "8b", 0.1844, 0.0569, 0.4678], ["C", "8b", 0.2019, 0.0054, 0.944], ["C", "8b", 0.2127, 0.1281, 0.5374], ["C", "8b", 0.2328, 0.4316, 0.3556], ["H", "8b", 0.0654, 0.3233, 0.7649], ["H", "8b", 0.075, 0.0423, 0.4286], ["H", "8b", 0.1279, 0.1701, 0.5569], ["H", "8b", 0.1505, 0.3563, 0.2055], ["O", "8b", 0.0115, 0.2742, 0.7522], ["O", "8b", 0.1269, 0.4083, 0.2558], ["O", "8b", 0.15, 0.3993, 0.8725], ["O", "8b", 0.1864, 0.2751, 0.1344], ["N", "8b", 0.0357, 0.0948, 0.0695]], "relaxed_in": "r²SCAN+rVV10", "starting_structure": "a measured one from the Crystallography Open Database"}, "values": {"filled_shells": {"C 2p": {"electrons_per_atom": 2.5, "centre_eV": -5.08, "lower_mark_eV": -10.0, "upper_mark_eV": -0.9}, "H 1s": {"electrons_per_atom": 0.6, "centre_eV": -6.51, "lower_mark_eV": -10.2, "upper_mark_eV": -3.0}, "O 2p": {"electrons_per_atom": 4.7, "centre_eV": -3.6, "lower_mark_eV": -8.5, "upper_mark_eV": -0.7}, "N 2p": {"electrons_per_atom": 3.6, "centre_eV": -3.15, "lower_mark_eV": -8.8, "upper_mark_eV": -0.2}}, "shares_within_0.3_eV_of_the_valence_band_top_percent": {"O 2p": 33, "C 2p": 31, "N 2p": 27, "H 1s": 1, "the rest": 8}, "shares_within_0.3_eV_of_the_conduction_band_bottom_percent": {"C 2p": 73, "O 2p": 19, "N 2p": 5, "the rest": 3}, "shares_of_the_highest_filled_state_percent": {"O 2p": 33, "N 2p": 32, "C 2p": 24, "H 1s": 2, "the rest": 9}, "shares_of_the_lowest_empty_state_percent": {"C 2p": 75, "O 2p": 18, "N 2p": 2, "H 1s": 1, "the rest": 3}}, "ground_state": {"method": "r²SCAN+rVV10", "program": "our DFT code", "energy_above_hull_meV_per_atom": 198, "magnetic_order": "none"}, "notes_on_the_results": {"notes": ["What a shell has below the lowest energy that is counted, as in the 2s bands of N, O and F, is left out, so its count can be short. That limit may run through a band here, so the marks and centres of H 1s may depend on it."]}, "run_times": {"this_property": ["Our DFT code, r²SCAN+rVV10 single point with density of states (64 atoms, 48 k-points, 384-point k-mesh for the density of states): 2.0 min on 16 vCPUs (AMD EPYC)."]}}